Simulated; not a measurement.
{"material": "amorphous Al₀.₅Y₀.₅O₀.₉₁N₀.₃₉ on GaN", "family": "amorphous insulators on GaN and silicon carbide", "design": {"channel": "GaN", "host": "Al", "guest": "Y", "share": 0.5, "nitrogen": 0.3}, "what": "one cell of amorphous Al₀.₅Y₀.₅O₀.₉₁N₀.₃₉", "formula": "Al25Y25N20O45", "method": "Quenched from the melt with the learned potential PET-MAD, which also gave the vibrations, and relaxed with its cell in r²SCAN (our DFT code). The gap with vibrations is from one snapshot, so its difference from the gap at rest is noisy. A gap is at Γ. It passes over one filled level for every 20 anions, and up to as many empty ones that are spread over fewer than ten atoms. The optical permittivity is from r²SCAN in VASP.", "check_against_measurements": {"summary": "Barriers for holes were compared with 18 photoemission values from three groups, mostly of simple oxides on GaN. A change of insulator within one group's values was 0.63 eV off, against 1.03 eV for predicting no change, but among the metal oxides alone it was hardly better than predicting no change. Barriers for electrons failed the same check (1.6 eV off, no better than no change), and oxynitrides, the interface's own dipole and the other properties are unchecked.", "properties": {"barrier for holes": {"bar": "missed, with an error in a change of 0.63 eV, where 0.5 was allowed and predicting no change gives 1.03", "least_change_taken_as_resolved": "0.65 eV"}}, "failed": {"barrier for electrons": "an error in a change of 1.63 eV, against a bar of 0.50 and 1.60 for predicting no change"}}, "known_limit": "Against 12 measured cases on GaN and SiC, ten of this method's conduction edges were within about 0.8 eV, as often high as low. MgO's was about 3 eV too low, and that of an oxide of Al and Ti 1.5 eV too high. So a change in the barrier for electrons between insulators was no better than predicting none.", "caveats": ["By our own rule, a cell is partly crystallised if its cations' strongest Bragg peak is over half a perfect crystal's. Glassy ones have 0.15 to 0.4 of it, and some lie between.", "The hybrid's gaps of these glasses can miss those of real films by about 2 eV either way. Silica's is 9.9 eV against a measured 8.9 (Afanas'ev and Stesmans, 2000), and MgO's barriers on GaN are 2.3 eV for holes and 0.1 for electrons, against a measured 1.2 and 2.8 (Supardan and colleagues, 2019)."], "quench_ps": 13.8, "partly_crystallised": false, "density_g_cm3": 4.073, "optical_permittivity_zz": 3.813, "gap_ev": {"r2scan": 3.129, "hse06": 3.944, "dielectric_dependent_pbe0": 4.767, "dielectric_dependent_pbe0_with_vibrations": 4.399}, "cations": {"Al": {"anions_around": 3.96, "median_bond_angstrom": 1.809}, "Y": {"anions_around": 6.2, "median_bond_angstrom": 2.335}}, "largest_force_left_ev_angstrom": 0.016, "structure_from_learned_potential": {"lattice_angstrom": [[11.671, 0.0, 0.0], [0.0, 11.671, 0.0], [0.0, 0.0, 11.671]], "sites_fractional": [["Y", 0.2244, 0.4518, 0.0481], ["Al", 0.999, 0.6234, 0.1322], ["Al", 0.8818, 0.0984, 0.9848], ["Al", 0.7262, 0.2981, 0.0722], ["Al", 0.9619, 0.2344, 0.6647], ["O", 0.5081, 0.8679, 0.3121], ["O", 0.7994, 0.7503, 0.4389], ["N", 0.711, 0.005, 0.4622], ["Y", 0.0796, 0.5031, 0.3356], ["Y", 0.43, 0.7472, 0.6371], ["O", 0.5867, 0.1333, 0.7618], ["N", 0.0842, 0.5537, 0.5285], ["Al", 0.7566, 0.1324, 0.5396], ["O", 0.0031, 0.0066, 0.9421], ["O", 0.6689, 0.9708, 0.186], ["O", 0.0558, 0.4789, 0.1272], ["O", 0.7562, 0.4314, 0.1462], ["O", 0.6327, 0.2285, 0.5528], ["O", 0.2546, 0.5409, 0.2697], ["Al", 0.5363, 0.8149, 0.9046], ["O", 0.7975, 0.5785, 0.6163], ["Y", 0.0081, 0.3751, 0.8779], ["Al", 0.5999, 0.833, 0.1849], ["Al", 0.4858, 0.3926, 0.0007], ["Y", 0.9525, 0.9935, 0.7571], ["Y", 0.4745, 0.1322, 0.9322], ["Y", 0.598, 0.535, 0.2173], ["N", 0.9521, 0.3633, 0.3086], ["O", 0.3493, 0.9086, 0.5712], ["Al", 0.1951, 0.5507, 0.7757], ["O", 0.1056, 0.7967, 0.5567], ["Y", 0.932, 0.6997, 0.5813], ["Al", 0.7376, 0.8661, 0.5224], ["O", 0.1495, 0.9502, 0.7409], ["O", 0.0115, 0.1253, 0.3273], ["N", 0.3189, 0.7011, 0.4675], ["N", 0.7035, 0.7127, 0.185], ["Y", 0.3366, 0.0035, 0.7396], ["N", 0.599, 0.8153, 0.5776], ["Y", 0.3841, 0.5044, 0.4243], ["O", 0.4731, 0.6808, 0.8538], ["Al", 0.9898, 0.6505, 0.8856], ["N", 0.321, 0.1801, 0.8166], ["Al", 0.1351, 0.4077, 0.5721], ["Y", 0.5125, 0.9938, 0.4597], ["N", 0.8434, 0.1304, 0.6661], ["O", 0.1268, 0.2907, 0.9922], ["O", 0.7158, 0.4748, 0.3663], ["N", 0.4499, 0.0956, 0.1188], ["Y", 0.6511, 0.6238, 0.4917], ["Al", 0.1945, 0.6624, 0.5529], ["O", 0.3103, 0.7937, 0.2568], ["O", 0.3814, 0.3585, 0.1009], ["O", 0.8669, 0.5589, 0.8546], ["O", 0.2494, 0.3692, 0.4669], ["O", 0.4485, 0.3411, 0.6837], ["Al", 0.5173, 0.2118, 0.6494], ["Y", 0.0093, 0.8893, 0.1062], ["O", 0.3098, 0.6285, 0.0623], ["O", 0.1604, 0.9892, 0.1626], ["N", 0.4972, 0.8008, 0.057], ["O", 0.4952, 0.923, 0.809], ["O", 0.1839, 0.2312, 0.2102], ["N", 0.516, 0.6242, 0.3515], ["N", 0.2417, 0.6827, 0.7074], ["Y", 0.3751, 0.2342, 0.2392], ["Y", 0.246, 0.1906, 0.5205], ["O", 0.7879, 0.0444, 0.8788], ["Al", 0.965, 0.2475, 0.4109], ["Al", 0.2483, 0.6718, 0.194], ["Al", 0.4438, 0.6566, 0.0069], ["N", 0.8596, 0.2597, 0.9848], ["O", 0.5387, 0.5371, 0.0286], ["O", 0.9143, 0.0761, 0.1291], ["Y", 0.7544, 0.6745, 0.9969], ["O", 0.3819, 0.4285, 0.8847], ["O", 0.3065, 0.988, 0.9416], ["Al", 0.8099, 0.4884, 0.733], ["Y", 0.3454, 0.9368, 0.1143], ["Al", 0.5836, 0.0947, 0.1962], ["Y", 0.5182, 0.4999, 0.7625], ["O", 0.4985, 0.5695, 0.5949], ["N", 0.1993, 0.4064, 0.7164], ["O", 0.6956, 0.2041, 0.1946], ["Y", 0.1651, 0.1192, 0.9207], ["O", 0.0066, 0.7496, 0.7667], ["N", 0.0521, 0.2694, 0.5418], ["N", 0.9192, 0.6051, 0.2704], ["O", 0.5295, 0.1385, 0.3345], ["O", 0.9019, 0.8678, 0.2591], ["O", 0.836, 0.8704, 0.6438], ["N", 0.1066, 0.546, 0.8996], ["Al", 0.1387, 0.8027, 0.7134], ["Al", 0.1516, 0.096, 0.2721], ["Al", 0.3229, 0.3289, 0.7752], ["Y", 0.6783, 0.9484, 0.751], ["N", 0.9358, 0.7154, 0.019], ["O", 0.1098, 0.7202, 0.1727], ["O", 0.4875, 0.3789, 0.3214], ["O", 0.4153, 0.1218, 0.5863], ["N", 0.2605, 0.0672, 0.3807], ["N", 0.5983, 0.2877, 0.9739], ["O", 0.0388, 0.1828, 0.7865], ["Al", 0.8293, 0.7349, 0.2822], ["Al", 0.8398, 0.4676, 0.2742], ["O", 0.8949, 0.3615, 0.7241], ["O", 0.6848, 0.8061, 0.8813], ["Al", 0.4247, 0.7446, 0.3509], ["Y", 0.6452, 0.2899, 0.3722], ["Y", 0.229, 0.8816, 0.4307], ["Y", 0.8249, 0.0383, 0.2904], ["Y", 0.7387, 0.2414, 0.8168], ["Y", 0.0052, 0.2705, 0.1502], ["O", 0.8192, 0.2049, 0.4217], ["O", 0.6811, 0.4243, 0.7707]]}, "structure_after_r2scan": {"lattice_angstrom": [[11.766, 0.094, -0.029], [0.094, 11.504, -0.209], [-0.029, -0.209, 11.744]], "sites_fractional": [["Y", 0.2228, 0.4478, 0.0417], ["Al", 0.9966, 0.6226, 0.1331], ["Al", 0.8796, 0.0939, 0.9831], ["Al", 0.726, 0.2972, 0.0755], ["Al", 0.9638, 0.2403, 0.6637], ["O", 0.5056, 0.8673, 0.3121], ["O", 0.8018, 0.7482, 0.4397], ["N", 0.7144, 0.0055, 0.4577], ["Y", 0.0838, 0.5051, 0.3295], ["Y", 0.4316, 0.7512, 0.636], ["O", 0.5793, 0.1247, 0.7673], ["N", 0.0856, 0.5577, 0.5224], ["Al", 0.76, 0.1342, 0.5391], ["O", 0.0031, 0.0068, 0.9395], ["O", 0.666, 0.9705, 0.1888], ["O", 0.0516, 0.4749, 0.1182], ["O", 0.7607, 0.4324, 0.148], ["O", 0.6339, 0.2269, 0.5581], ["O", 0.2577, 0.533, 0.2576], ["Al", 0.532, 0.8064, 0.9055], ["O", 0.7997, 0.5822, 0.6212], ["Y", 0.9969, 0.375, 0.8895], ["Al", 0.5973, 0.8334, 0.1862], ["Al", 0.4855, 0.395, 0.0015], ["Y", 0.9477, 0.9979, 0.7532], ["Y", 0.455, 0.1523, 0.9478], ["Y", 0.6039, 0.5359, 0.222], ["N", 0.957, 0.3635, 0.3094], ["O", 0.3492, 0.9098, 0.5666], ["Al", 0.1965, 0.5547, 0.7723], ["O", 0.1052, 0.8019, 0.56], ["Y", 0.9338, 0.6985, 0.58], ["Al", 0.7401, 0.8689, 0.5211], ["O", 0.1536, 0.9566, 0.7461], ["O", 0.011, 0.1238, 0.3226], ["N", 0.3166, 0.699, 0.4632], ["N", 0.7028, 0.7127, 0.1874], ["Y", 0.3429, 0.0047, 0.7377], ["N", 0.6029, 0.8197, 0.5771], ["Y", 0.3857, 0.5061, 0.4237], ["O", 0.4747, 0.6675, 0.8617], ["Al", 0.9904, 0.6526, 0.8856], ["N", 0.314, 0.1841, 0.8098], ["Al", 0.1374, 0.4113, 0.5646], ["Y", 0.5164, 0.9956, 0.4587], ["N", 0.8467, 0.1367, 0.6639], ["O", 0.1232, 0.2857, 0.9921], ["O", 0.7204, 0.4746, 0.3693], ["N", 0.4481, 0.095, 0.1251], ["Y", 0.6533, 0.6263, 0.4959], ["Al", 0.1958, 0.6656, 0.5527], ["O", 0.3102, 0.7924, 0.2568], ["O", 0.3773, 0.3326, 0.0803], ["O", 0.865, 0.5628, 0.8594], ["O", 0.2511, 0.3672, 0.4558], ["O", 0.4523, 0.3376, 0.6844], ["Al", 0.5208, 0.2057, 0.6527], ["Y", 0.0075, 0.8913, 0.1087], ["O", 0.3037, 0.6312, 0.0579], ["O", 0.1612, 0.9851, 0.1645], ["N", 0.4956, 0.8009, 0.0583], ["O", 0.4877, 0.8933, 0.7931], ["O", 0.1841, 0.2298, 0.2119], ["N", 0.5185, 0.6255, 0.3573], ["N", 0.2437, 0.6877, 0.7063], ["Y", 0.3718, 0.2401, 0.2429], ["Y", 0.2502, 0.194, 0.5263], ["O", 0.7898, 0.0411, 0.8714], ["Al", 0.9671, 0.2485, 0.4109], ["Al", 0.2469, 0.6698, 0.1928], ["Al", 0.4397, 0.6549, 0.0118], ["N", 0.8567, 0.2563, 0.9864], ["O", 0.5293, 0.5356, 0.046], ["O", 0.9068, 0.0694, 0.1261], ["Y", 0.7567, 0.6751, 0.0008], ["O", 0.3859, 0.4293, 0.8843], ["O", 0.3163, 0.9974, 0.9416], ["Al", 0.8098, 0.4915, 0.7352], ["Y", 0.3454, 0.937, 0.1132], ["Al", 0.5821, 0.0969, 0.1998], ["Y", 0.5195, 0.4981, 0.7595], ["O", 0.5025, 0.57, 0.5942], ["N", 0.2152, 0.4148, 0.6996], ["O", 0.6925, 0.2066, 0.1977], ["Y", 0.1615, 0.1153, 0.9085], ["O", 0.0086, 0.7507, 0.7682], ["N", 0.0544, 0.2714, 0.5418], ["N", 0.9191, 0.6049, 0.269], ["O", 0.5288, 0.142, 0.3382], ["O", 0.9004, 0.8682, 0.2598], ["O", 0.8346, 0.8726, 0.6442], ["N", 0.1073, 0.5442, 0.8944], ["Al", 0.1383, 0.8072, 0.7164], ["Al", 0.1532, 0.0957, 0.2747], ["Al", 0.3255, 0.3327, 0.7705], ["Y", 0.6715, 0.9342, 0.752], ["N", 0.9369, 0.7175, 0.0219], ["O", 0.1073, 0.7154, 0.1813], ["O", 0.4905, 0.3816, 0.3142], ["O", 0.4195, 0.1194, 0.5853], ["N", 0.2579, 0.068, 0.3854], ["N", 0.6011, 0.2903, 0.9763], ["O", 0.0363, 0.1889, 0.7855], ["Al", 0.8288, 0.7362, 0.2841], ["Al", 0.8428, 0.4668, 0.2766], ["O", 0.9007, 0.369, 0.7267], ["O", 0.6801, 0.8016, 0.8854], ["Al", 0.4232, 0.7447, 0.35], ["Y", 0.6451, 0.2914, 0.3777], ["Y", 0.2262, 0.8825, 0.4314], ["Y", 0.8224, 0.0401, 0.2895], ["Y", 0.734, 0.2371, 0.8192], ["Y", 0.0071, 0.265, 0.1502], ["O", 0.8214, 0.209, 0.4245], ["O", 0.6839, 0.4258, 0.7719]]}, "run_times": ["r²SCAN and HSE06 on the channel's crystal in our DFT code (4 atoms): 11 s on 16 vCPUs (Intel Xeon).", "melt, quench and vibrations of the glass with PET-MAD, 6 runs (115 atoms): 1,921 to 2,009 s each on 4 vCPUs (AMD EPYC).", "r²SCAN relaxation of the glass in our DFT code, 6 runs (115 atoms): 174 to 1,419 s each on 16 vCPUs (Intel Xeon).", "levels of the glass in our DFT code, once with HSE06 and twice with dielectric-dependent PBE0, 6 runs (115 atoms): 298 to 704 s each on 16 vCPUs (Intel Xeon).", "melt and quench of the insulator on the channel with PET-MAD, 10 runs (296 atoms): 566 to 2,325 s each on 16 vCPUs (AMD EPYC, Intel Xeon).", "r²SCAN relaxation of the stack in our DFT code, 10 runs (386 atoms): 431 to 2,067 s each on 16 vCPUs (Intel Xeon)."]}